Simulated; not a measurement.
{"formula": "Sr6Te3SeS2", "space_group": "C2/m", "property": "electric field gradients and quadrupole couplings", "method": {"name": "r²SCAN+rVV10", "program": "dft", "known_error": "In our tests on 74 crystals, 83 quadrupole couplings of various elements lay typically 10% from the measured ones, and within 25% four times in five, though small ones can be far off."}, "notes": ["The gradients are for atoms at rest. Vzz is the tensor's principal value of largest size. A coupling is the size of eQVzz/h, for the isotope's tabulated quadrupole moment Q (Stone, IAEA, INDC(NDS)-0833, 2021). A site's number counts its element's sites in the structure's order.", "Spin–orbit coupling is left out, which can move the gradients at and beside Te. In our tests it moved some heavy elements' by next to nothing, and Bi's in Bi₂Se₃ by over half.", "The remaining notes are on the crystal's structure and ground state.", "The gap in r²SCAN+rVV10 is typically 20 to 30% too narrow, by our tests.", "With spin–orbit coupling a gap in r²SCAN+rVV10 is usually too narrow, so it needn't be nearer the real one than the gap without."], "caution": "Some of these results are doubtful; see the notes after them.", "structure": {"cell": {"a": 7.793, "b": 13.497, "c": 7.841, "beta": 109.35}, "sites": [["Sr", "4i", 0.2371, 0, 0.7283], ["Sr", "8j", 0.246, 0.3304, 0.7295], ["Te", "2a", 0, 0, 0], ["Te", "4g", 0, 0.3351, 0], ["Se", "2d", 0, 0.5, 0.5], ["S", "4h", 0, 0.1668, 0.5]], "relaxed_in": "r²SCAN+rVV10", "starting_structure": "a calculated one from the Alexandria database"}, "values": {"sites": {"Sr1": {"Vzz_1e21_V_per_m2": -0.42, "asymmetry": 0.77, "isotope": "87Sr", "quadrupole_coupling_size_MHz": 3.07, "highest_NQR_line_MHz": 0.486}, "Sr2": {"Vzz_1e21_V_per_m2": -0.4, "asymmetry": 0.87, "isotope": "87Sr", "quadrupole_coupling_size_MHz": 2.97, "highest_NQR_line_MHz": 0.463}, "Te1": {"Vzz_1e21_V_per_m2": 5.44, "asymmetry": 0.47}, "Te2": {"Vzz_1e21_V_per_m2": 5.38, "asymmetry": 0.24}, "Se": {"Vzz_1e21_V_per_m2": -3.17, "asymmetry": 0.02}, "S": {"Vzz_1e21_V_per_m2": -1.13, "asymmetry": 0.02, "Vzz_axis": "at 56° to its shortest bond (to Sr)", "isotope": "33S", "quadrupole_coupling_size_MHz": 1.9, "highest_NQR_line_MHz": 0.948}}}, "ground_state": {"method": "r²SCAN+rVV10", "program": "dft", "energy_above_hull_meV_per_atom": 35, "magnetic_order": "none"}, "notes_on_the_results": {"notes": ["By Löwdin's projections, S's p orbital along the axis of Vzz holds 1.64 electrons, and the two across it 1.62 each on average. These counts move charge from anions to cations, so they compare only between sites with like neighbours, and to about 0.03 electron. In our tests an imbalance of under 0.2 electron followed the gradient poorly.", "Where the asymmetry is near 1, Vzz's sign and axis say little."]}, "run_times": {"this_property": ["r²SCAN+rVV10 single point with electric field gradients (12 atoms, 96 k-points): 9 s on 16 vCPUs (AMD EPYC).", "r²SCAN+rVV10 single point (12 atoms, 96 k-points): 22 s on 16 vCPUs (Intel Xeon).", "Together these used 8.3 vCPU-minutes."]}}